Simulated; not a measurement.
{"formula": "NaH2As3O9", "space_group": "P-1", "property": "refractive index and optical absorption", "method": {"name": "r²SCAN by independent particles, moved to HSE06's gap, without excitons, local fields, phonons or spin–orbit coupling", "program": "dft", "known_error": "In our tests on 54 crystals with direct gaps over 1.2 eV, it missed the refractive index measured below the gap by 3% on average, while Abbe numbers were about a quarter too high, and absorption near the edge was often only half the measured."}, "notes": ["The remaining notes are on the crystal's structure and ground state.", "The gap in r²SCAN is typically 20 to 30% too narrow, by our tests."], "values": {"refractive_index_at_long_wavelengths": 1.7, "electronic_permittivity": 2.88, "refractive_index_at_589_nm": 1.72, "refractive_index_at_589_nm_by_polarisation": {"at 14° from c": 1.7, "at 58° from b": 1.72, "at 29° from a": 1.73}, "birefringence_at_long_wavelengths": 0.028, "birefringence_at_589_nm": 0.029, "abbe_number": 50, "onset_of_direct_absorption_at_1_per_μm_eV": 5.34, "onset_above_band_gap_eV": 0.29, "onset_of_direct_absorption_at_10_per_μm_eV": 5.97, "direct_absorption_at_589_nm_per_μm": 0, "efficiency_of_an_ideal_solar_cell_0.5_μm_thick_by_direct_absorption_percent": 0.0}, "structure": {"cell": {"a": 7.203, "b": 7.581, "c": 7.862, "alpha": 110.04, "beta": 107.28, "gamma": 106.3}, "sites": [["Na", "2i", 0.1826, 0.1796, 0.4578], ["H", "2i", 0.1315, 0.8073, 0.8867], ["H", "2i", 0.3748, 0.6368, 0.5765], ["As", "2i", 0.134, 0.6545, 0.333], ["As", "2i", 0.3115, 0.1624, 0.0477], ["As", "2i", 0.3462, 0.5648, 0.0235], ["O", "2i", 0.1029, 0.5567, 0.8543], ["O", "2i", 0.1053, 0.859, 0.4528], ["O", "2i", 0.1058, 0.9234, 0.8722], ["O", "2i", 0.184, 0.3145, 0.0023], ["O", "2i", 0.2219, 0.5352, 0.4688], ["O", "2i", 0.317, 0.7177, 0.2392], ["O", "2i", 0.3945, 0.1985, 0.2799], ["O", "2i", 0.4078, 0.4311, 0.8186], ["O", "2i", 0.4916, 0.8159, 0.0364]], "relaxed_in": "r²SCAN", "starting_structure": "a measured one from the Crystallography Open Database"}, "ground_state": {"method": "r²SCAN", "program": "dft", "energy_above_hull_meV_per_atom": 0, "magnetic_order": "none"}, "notes_on_the_results": {"notes": ["Every transition is moved up by 1.25 eV, which makes the least direct gap 5.05 eV, as in HSE06. That is also its band gap.", "The transition across r²SCAN's least direct gap, at Γ, is forbidden or nearly so: its Kane energy 2|p|²/m is under 0.01 eV. The first transition at that point whose mean Kane energy is 1 eV or more lies 0.74 eV higher.", "Some polarisation reaches 1 per μm at 5.23 eV, and at 5.48 eV all of them do, a spread of 0.25 eV. The first polarisation lies at 54° from c and the last at 35° from c, 60° apart.", "Up to 12 eV, the mean ε₂, smoothed, has peaks of 1.6 at 8.2 eV and 3.4 at 11.6 eV.", "The onsets share the error of HSE06's gap. In our tests on crystals other than halides to which it gave 4 to 6 eV, HSE06 missed 14 measured band gaps by 0.4 eV on average, nearly always too narrow, and 28 edges of absorption by as much, either way."]}, "run_times": {"this_property": ["HSE06 single point with band energies (30 atoms, 3×3×3 k-mesh, bands at 8 k-points): 54 s on 16 vCPUs (AMD EPYC).", "r²SCAN single point with independent-particle optics, 2 runs (30 atoms, 4×4×4 k-mesh): 20 s (1 k-point for the optics, 49 empty bands) and 6.7 min (80 empty bands) on 16 vCPUs (AMD EPYC).", "Together these used 2.1 vCPU-hours."]}}